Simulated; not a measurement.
{"formula": "RbNa3Li12Si4O16", "space_group": "I4/m", "property": "relaxed structure and formation energy", "method": {"name": "r²SCAN", "program": "dft", "known_error": "On oxides and halides in our tests, it missed measured formation enthalpies by 0.07 eV per atom and volumes by 1% on average. Its competing phases and elements may have used any of our builds. Put on one zero, their energies agreed within 0.13 meV per atom in nine of ten, but about one magnetic run in fifty ended in another state."}, "notes": ["A learned potential took the relaxation's first steps, and DFT finished it. No distortion of lower symmetry was looked for, except any that an order of spins or orbitals brings, so the crystal may be unstable against one.", "The hull is built from a list of measured and predicted phases of these elements, in the same method. Most of those were relaxed by a learned potential and then loosely by DFT, which in a few left the potential's cell as it was.", "A label such as Na1 counts that element's sites, in the structure's order.", "Our list of phases has no other structure of this formula, so none was compared.", "The gap in r²SCAN is typically 20 to 30% too narrow, by our tests."], "structure": {"cell": {"a": 10.843, "c": 6.285}, "sites": [["Rb", "2a", 0, 0, 0], ["Na", "2b", 0, 0, 0.5], ["Na", "4d", 0, 0.5, 0.25], ["Li", "8h", 0.0733, 0.2851, 0], ["Li", "16i", 0.1071, 0.7658, 0.256], ["Si", "8h", 0.2197, 0.5748, 0], ["O", "8h", 0.1067, 0.6739, 0], ["O", "8h", 0.161, 0.4347, 0], ["O", "16i", 0.084, 0.1964, 0.2837]], "relaxed_in": "r²SCAN", "before_relaxation": {"source": "a calculated one from the Materials Project", "space_group": "I4/m", "cell": {"a": 10.985, "c": 6.356}, "sites": [["Rb", "2a", 0, 0, 0], ["Na", "2b", 0, 0, 0.5], ["Na", "4d", 0, 0.5, 0.25], ["Li", "8h", 0.0725, 0.2863, 0], ["Li", "16i", 0.1076, 0.7661, 0.2567], ["Si", "8h", 0.2198, 0.5748, 0], ["O", "8h", 0.1079, 0.6748, 0], ["O", "8h", 0.1606, 0.4352, 0], ["O", "16i", 0.0836, 0.1967, 0.2834]]}}, "values": {"formation_energy_eV_per_atom": -2.51, "energy_above_hull_meV_per_atom": 0, "cohesive_energy_eV_per_atom": 4.93, "band_gap_eV": 5.59, "gap_is_direct": false, "least_direct_gap_eV": 5.68, "density_g_per_cm3": 2.72, "volume_Å3_per_atom": 10.26, "magnetic_order": "none", "dimensions_of_bonding": 3, "is_polar": false, "nearest_neighbours_Å": {"Si–O": 1.63, "Li–O": 1.88, "Na–O": 2.45, "Rb–O": 2.92}, "neighbours": {"Rb": "8 O at 2.92 Å [RbO₈ cube; 4 more O at 3.72 Å]", "Na1": "8 O at 2.69 Å [NaO₈ cube]", "Na2": "8 O (4 at 2.45 and 4 at 2.71 Å) [NaO₈ cube]", "Li1 and Li2": "4 O at 1.88 to 2.12 Å [LiO₄, with angles of 80 to 123°]", "Si": "4 O (1 at 1.63, 2 at 1.64 and 1 at 1.65 Å) [SiO₄ tetrahedron, angles 106 to 112°]", "O1 and O2": "1 Si at 1.63 to 1.65 Å, 3 Li at 1.88 to 2.00 Å and 2 Na at 2.45 to 2.71 Å", "O3": "1 Si at 1.64 Å, 3 Li (1 at 1.90, 1 at 2.03 and 1 at 2.12 Å), 1 Na at 2.69 Å and 1 Rb at 2.92 Å"}, "shortest_distances_of_other_pairs_Å": {"Li–Si": 2.55, "Li–Li": 2.59, "Na–Li": 2.92, "Na–Si": 2.97, "Rb–Na": 3.14, "Na–Na": 3.14, "Rb–Li": 3.19}, "lowest_mixture_of_other_formulas": [{"formula": "NaLi3SiO4", "space_group": "I4_1/a", "share_of_atoms": 0.5, "formation_energy_eV_per_atom": -2.512, "structure_is_from": "the Materials Project"}, {"formula": "RbNaLi6Si2O8", "space_group": "C2/m", "share_of_atoms": 0.5, "formation_energy_eV_per_atom": -2.504, "structure_is_from": "the Materials Project"}], "energy_above_that_mixture_meV_per_atom": -2}, "notes_on_the_results": {"notes": ["Through its 8 O, Na1 shares edges with 8 Li and 4 Si, and corners with 8 Li. Through its 8 O, Na2 shares faces with 2 Na, edges with 8 Li and 4 Si, and corners with 8 Li. Through its 4 O, Li1 shares edges with 2 Na and 2 Li, and corners with 2 Na, 4 Li (Li–O–Li 95 to 102°) and 4 Si. Through its 4 O, Li2 shares edges with 2 Na, 1 Li and 1 Si, and corners with 2 Na, 6 Li (Li–O–Li 95 to 158°) and 2 Si. Through its 4 O, Si shares edges with 3 Na and 2 Li, and corners with 8 Li. That count leaves out Rb.", "The formation energy is relative to bcc Rb, bcc Na, bcc Li, diamond Si and O₂ molecules.", "The relaxed crystal is itself among the listed phases, one from the Materials Project, and the Materials Project or the COD lists a sample in its space group.", "No moments survive from a start with parallel spins.", "The band gap is indirect, from a point near k = (0, 0, 0.35) to Γ. The least direct gap lies at Γ. Here k is in the reciprocal axes of the conventional cell."]}, "run_times": {"relaxation_and_ground_state": ["The learned potential PET-MAD, first guess at the structure, which DFT may not use (36 atoms): 11 s on 4 vCPUs (AMD EPYC).", "r²SCAN single point, 2 runs (36 atoms): 7 s (96 k-points) and 8 s (32 k-points, spin-polarised) on 16 vCPUs (AMD EPYC).", "r²SCAN relaxation (36 atoms, 32 k-points, 5 steps): 9 s on 16 vCPUs (AMD EPYC).", "r²SCAN single point with band energies, 2 runs (36 atoms, 32 k-points): 6 s (bands at 9 k-points) and 13 s (bands at 38 k-points) on 16 vCPUs (AMD EPYC).", "Together these used 12 vCPU-minutes."]}}